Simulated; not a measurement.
{"series": "Mo through sheets with two chalcogen vacancies, one in each face and as close as they can be", "what_changes": "the sheet", "about": "These values are gathered from the members' own records, and the series may have further members that aren't given here. A pair of members is compared in the methods that have both. The methods disagree on it if two put it in opposite orders, each by more than any stated margin, and it's otherwise too close to tell if one is within that margin. Signs are counted likewise. A percentage is null where the mean size is within the margin. Agreement between methods doesn't show that they're right.", "quantities": [{"quantity": "the barrier for one neutral atom to pass through, from where it lands on the upper face (0 where it falls into the opening; a low one can hide a deep trap, as it leaves out the energy to get away), in eV"}, {"quantity": "the atom's binding energy in the deepest minimum that was found at the opening with the sheet's atoms in their places, from the free atom (positive where it binds), in eV", "methods_and_checks": ["Plane-wave PAW DFT in our DFT code, on a neutral, free-standing sheet. r²SCAN+rVV10 (in TaS₂ and NbS₂, rev-vdW-DF2) relaxed the minima and paths, which the learned potential PET-MAD-S 1.6 proposed, and the other functionals are single points at its structures. The barriers are unchecked, as we found no measured one for a metal's passage through a known opening. Against related measurements, mostly on supported sheets or bulk crystals, r²SCAN+rVV10 missed two of our marks. Taking a top under the free atom's energy plus 0.3 eV as passable, it gave 4 of 5 reported outcomes (3 of them inferred with DFT's help), but not the only one that was blocked, Au at bilayer silica. For K on graphene it gave a binding 46% (0.46 eV) stronger, and a height just over 7% lower, than those on graphite, against marks of 25% and 7%. It met our marks on 6 bond lengths in graphene's holes (1.2% off on average; 4 are EXAFS fits of N-doped carbon powders) and on adatoms' sites and magnetism (5 of 6 right, but not Co's site). The search can miss a lower path or minimum. A second one, with other random starts and twice the effort, moved 5 of 58 random cases' barriers by over 0.1 eV: one down by 0.4 eV (53%), and four up by 8 to 14%. Another learned potential led DFT to a barrier over 0.1 eV lower in 2 of 27 (by 4 to 5%), and to such a deeper minimum in 1 of 28 (by 7% of its binding). Cells about twice as large moved 10 barriers by 0.05 eV on average (1.5% of their mean, but 45% of the smallest), and their binding energies by up to 7%, though the cases that depend most on the k-mesh weren't among them. In 4 cases VASP, on the same structures, differed by up to 0.02 eV in the barrier (at most 8%) and up to 0.13 eV in the binding energy (29% of that one)."], "members": [{"member": "monolayer 1H-MoSe₂", "r²SCAN+rVV10": 3.83, "HSE06+rVV10": 4.03, "rev-vdW-DF2": 4.64, "RPBE": 3.42}, {"member": "monolayer 1H-MoS₂", "r²SCAN+rVV10": 3.54, "HSE06+rVV10": 3.79, "rev-vdW-DF2": 4.19, "RPBE": 3.07}, {"member": "monolayer 1H-MoTe₂", "note": "The top is a crossing of two electronic states, and not a smooth saddle. Other functionals would put that crossing elsewhere, so their single points there are probably too low.", "r²SCAN+rVV10": 4.34, "HSE06+rVV10": 4.53, "rev-vdW-DF2": 5.18, "RPBE": 4.01}, {"member": "monolayer 1H-NbS₂", "rev-vdW-DF2": 5.8, "r²SCAN+rVV10": 5.0, "RPBE": 4.67}, {"member": "monolayer 1H-TaS₂", "rev-vdW-DF2": 5.66, "r²SCAN+rVV10": 4.92, "RPBE": 4.5}, {"member": "monolayer 1H-WSe₂", "r²SCAN+rVV10": 3.35, "HSE06+rVV10": 3.49, "rev-vdW-DF2": 4.14, "RPBE": 2.91}, {"member": "monolayer 1H-WS₂", "r²SCAN+rVV10": 3.27, "HSE06+rVV10": 3.49, "rev-vdW-DF2": 3.88, "RPBE": 2.78}, {"member": "monolayer 1T-HfSe₂", "note": "The finer k-mesh moved r²SCAN+rVV10's barrier from 1.19 to 0.96 eV, so it probably depends on the cell's size too. ", "r²SCAN+rVV10": 3.87, "HSE06+rVV10": 3.93, "rev-vdW-DF2": 4.4, "RPBE": 3.44}, {"member": "monolayer 1T-HfS₂", "note": "The finer k-mesh moved r²SCAN+rVV10's binding energy from 3.71 to 4.04 eV, so it probably depends on the cell's size too.", "r²SCAN+rVV10": 4.04, "HSE06+rVV10": 4.17, "rev-vdW-DF2": 4.59, "RPBE": 3.61}, {"member": "monolayer 1T-PtSe₂", "note": "In r²SCAN+rVV10 a minimum with an atom of the sheet out of its place lies 1.31 eV deeper. The finer k-mesh moved r²SCAN+rVV10's barrier from 0.80 to 0.54 eV, so it probably depends on the cell's size too.", "r²SCAN+rVV10": 4.52, "HSE06+rVV10": 4.5, "rev-vdW-DF2": 4.73, "RPBE": 3.59}, {"member": "monolayer 1T-PtS₂", "note": "In r²SCAN+rVV10 a minimum with an atom of the sheet out of its place lies 1.48 eV deeper. In its deepest minimum the guest has taken the site of one Pt, which it has pushed 2.0 Å away. That minimum still counts, as that atom keeps at least half of its bonds. ", "r²SCAN+rVV10": 4.6, "HSE06+rVV10": 4.5, "rev-vdW-DF2": 5.08, "RPBE": 4.1}, {"member": "monolayer 1T-SnS₂", "note": "In r²SCAN+rVV10 a minimum with an atom of the sheet out of its place lies 0.2 eV deeper.", "r²SCAN+rVV10": 5.07, "HSE06+rVV10": 5.09, "rev-vdW-DF2": 5.62, "RPBE": 4.5}, {"member": "monolayer 1T-TiS₂", "note": "In r²SCAN+rVV10 a minimum with an atom of the sheet out of its place lies 0.36 eV deeper. ", "r²SCAN+rVV10": 4.02, "HSE06+rVV10": 3.86, "rev-vdW-DF2": 4.99, "RPBE": 4.02}]}]}